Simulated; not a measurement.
{"formula": "Li4NdTm3Se8", "space_group": "R-3m", "property": "band gap", "method": {"name": "HSE06, without phonons or spin–orbit coupling", "program": "our DFT code", "known_error": "In our tests on six semiconductors with 4f electrons in the core, HSE06's gap was narrower than the measured one, mostly an edge of absorption, by 0.35 eV on average and by up to 0.6."}, "notes": ["Whether the gap is direct is left open, since the calculated cell is nearly 4 copies of a smaller one, whose bands it folds together.", "Real 4f levels can lie within the gap, and absorb light below it.", "The remaining notes are on the crystal's structure and ground state.", "Nd and Tm are calculated as trivalent, with their 4f electrons held in the core, so those moments and levels are left out. Their PAW files are pslibrary's, regenerated with an added f projector that was set by agreement with VASP.", "Tm's empty 4f level may really lie below the conduction band, and narrow the gap."], "structure": {"cell": {"a": 8.106, "c": 19.461}, "sites": [["Li", "3a", 0, 0, 0], ["Li", "9e", 0.5, 0, 0], ["Nd", "3b", 0, 0, 0.5], ["Tm", "9d", 0.5, 0, 0.5], ["Se", "6c", 0, 0, 0.2489], ["Se", "18h", 0.1613, 0.8387, 0.0827]], "relaxed_in": "r²SCAN", "starting_structure": "a calculated one from the Alexandria database"}, "values": {"band_gap_eV": 2.35, "gap_type": null, "least_direct_gap_eV": null}, "ground_state": {"method": "r²SCAN", "program": "our DFT code", "energy_above_hull_meV_per_atom": 7, "band_gap_eV": 1.96, "magnetic_order_without_4f_moments": "none"}, "run_times": {"this_property": ["Our DFT code, HSE06 single point with band energies (16 atoms, 3×3×3 k-mesh, bands at 3 k-points): 70 s on 16 vCPUs (AMD EPYC)."]}}